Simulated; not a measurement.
{"formula": "Pd2Pt5Ga", "space_group": "Pbam", "property": "relaxed structure and formation energy", "method": {"name": "r²SCAN", "program": "dft", "known_error": "On alloys and other crystals with few anions or none in our tests, it missed measured formation enthalpies by 0.05 eV per atom and volumes by 1.5% on average. Its competing phases and elements may have used any of our builds. Put on one zero, their energies agreed within 0.13 meV per atom in nine of ten, but about one magnetic run in fifty ended in another state."}, "notes": ["A learned potential took the relaxation's first steps, and DFT finished it. No distortion of lower symmetry was looked for, except any that an order of spins or orbitals brings, so the crystal may be unstable against one.", "The values with spin–orbit coupling rest on a further run, with no atom moved. All the others leave it out.", "The hull is built from a list of measured and predicted phases of these elements, in the same method. Most of those were relaxed by a learned potential and then loosely by DFT, which in a few left the potential's cell as it was.", "In our tests the cohesive energies of 22 transition metals missed by 0.4 eV per atom on average, and a compound carries its elements' errors in proportion.", "The states at the Fermi level are averaged over about 0.1 eV.", "A label such as Pt1 counts that element's sites, in the structure's order.", "The formation energy is relative to fcc Pd (ferromagnetic in r²SCAN, unlike the real metal; the moments lower that metal by about 10 meV per Pd atom), fcc Pt and α-Ga.", "Our list of phases has no other structure of this formula, so none was compared."], "structure": {"cell": {"a": 5.5, "b": 10.987, "c": 3.978}, "sites": [["Pd", "4g", 0.22, 0.385, 0], ["Pt", "2b", 0, 0, 0.5], ["Pt", "4g", 0.2224, 0.1312, 0], ["Pt", "4h", 0.0263, 0.7444, 0.5], ["Ga", "2d", 0, 0.5, 0.5]], "relaxed_in": "r²SCAN", "before_relaxation": {"source": "a calculated one from the Alexandria database", "space_group": "Pbam", "cell": {"a": 5.571, "b": 11.108, "c": 3.987}, "sites": [["Pd", "4g", 0.223, 0.3844, 0], ["Pt", "2b", 0, 0, 0.5], ["Pt", "4g", 0.2241, 0.1313, 0], ["Pt", "4h", 0.0235, 0.7437, 0.5], ["Ga", "2d", 0, 0.5, 0.5]]}}, "values": {"formation_energy_eV_per_atom": -0.248, "energy_above_hull_meV_per_atom": 12, "cohesive_energy_eV_per_atom": 5.18, "band_gap_eV": 0.0, "states_at_fermi_level_per_eV_per_atom": 1.01, "unenhanced_sommerfeld_coefficient_mJ_per_K2_per_mol_of_atoms": 2.39, "density_g_per_cm3": 17.38, "volume_Å3_per_atom": 15.02, "magnetic_order": "none", "formation_energy_with_spin_orbit_eV_per_atom": -0.239, "band_gap_with_spin_orbit_eV": 0.0, "states_at_fermi_level_with_spin_orbit_per_eV_per_atom": 0.91, "dimensions_of_bonding": 3, "is_polar": false, "nearest_neighbours_Å": {"Pd–Ga": 2.65, "Pt–Ga": 2.69, "Pt–Pt": 2.72}, "neighbours": {"Pd": "2 Ga at 2.65 Å and 10 Pt at 2.72 to 2.88 Å [cuboctahedron]", "Pt1": "6 Pt (4 at 2.74 and 2 at 2.81 Å), 2 Ga at 2.75 Å and 4 Pd at 2.81 Å [cuboctahedron]", "Pt2": "6 Pt (2 at 2.72, 2 at 2.74 and 2 at 2.77 Å), 4 Pd at 2.72 to 2.79 Å and 2 Ga at 2.89 Å [cuboctahedron]", "Pt3": "1 Ga at 2.69 Å, 7 Pt at 2.72 to 2.81 Å and 4 Pd (2 at 2.79 and 2 at 2.88 Å) [cuboctahedron]", "Ga": "4 Pd at 2.65 Å and 8 Pt (2 at 2.69, 2 at 2.75 and 4 at 2.89 Å) [cuboctahedron]"}, "shortest_distances_of_other_pairs_Å": {"Pd–Pd": 3.5, "Ga–Ga": 3.98}, "lowest_mixture_of_other_formulas": [{"formula": "Pd3Pt5", "space_group": "R-3m", "share_of_atoms": 0.509, "formation_energy_eV_per_atom": -0.036, "structure_is_from": "Alexandria"}, {"formula": "Pt3Ga", "space_group": "P4/mbm", "share_of_atoms": 0.409, "formation_energy_eV_per_atom": -0.48, "structure_is_from": "the Materials Project"}, {"formula": "Pd13Ga5", "space_group": "C2/m", "share_of_atoms": 0.082, "formation_energy_eV_per_atom": -0.558, "structure_is_from": "the Materials Project"}], "energy_above_that_mixture_meV_per_atom": 12}, "notes_on_the_results": {"notes": ["The relaxed crystal is itself among the listed phases, one from Alexandria.", "No lower state came from starting with parallel or opposed spins."]}, "run_times": {"relaxation_and_ground_state": ["The learned potential PET-MAD, first guess at the structure, which DFT may not use (16 atoms): 15 s on 4 vCPUs (Intel Xeon).", "r²SCAN single point, 2 runs (16 atoms): 24 s (140 k-points, light settings) and 26 s (40 k-points, spin-polarised) on 4 vCPUs (Intel Xeon).", "r²SCAN single point, 20 runs (16 atoms): from 9 s to 29 s (both of those: 140 k-points, spin-polarised, light settings) on 16 vCPUs (Intel Xeon), summing to 5.5 min.", "r²SCAN relaxation (16 atoms, 180 k-points, 6 steps): 17 s on 16 vCPUs (Intel Xeon).", "r²SCAN single point with band energies (16 atoms, 180 k-points, bands at 179 k-points): 19 s on 16 vCPUs (Intel Xeon).", "r²SCAN single point with density of states (16 atoms, 108 k-points, 864-point k-mesh for the density of states): 36 s on 16 vCPUs (Intel Xeon).", "r²SCAN+SOC single point with density of states (16 atoms, 108 k-points, 864-point k-mesh for the density of states): 67 s on 16 vCPUs (Intel Xeon).", "Together these used 2.2 vCPU-hours."]}}